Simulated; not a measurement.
{"material": "monolayer α-In₂Se₃ (tetrahedral In down) on Nb(110)", "family": "contacts to monolayer semiconductors", "design": {"channel": "tetra-down-In2Se3", "contact": "Nb", "face": null}, "system": "monolayer α-In₂Se₃ (tetrahedral In down) on Nb(110)", "channel": "α-In₂Se₃ (tetrahedral In down)", "contact": "Nb", "contact_structure": "bcc", "contact_face": "(110)", "method": "One unstrained sheet on a slab of the contact, relaxed in r²SCAN+rVV10 by our DFT code, with 0.1 eV of Gaussian smearing, from a structure that the learned potential PET-MAD had chosen and relaxed. The free sheet's HSE06 band edges, with spin–orbit shifts from r²SCAN in VASP, are placed by the electrostatic potential at the sheet's innermost atoms. The values are the cells' weighted mean.", "check_against_measurements": {"summary": "Against published spectra of 18 monolayers on clean conductors (such as those of Bruix et al.), hole barriers were 0.20 eV off (root mean square, and 0.64 at worst), and the change from one channel to another 0.13 eV off, while three monolayer transistors' electron barriers (Xing et al. and Liu et al.) were 0.16 to 0.63 eV under the calculated ones. The change from one contact to another is much less sure: in those spectra it was 0.23 eV off, no better than predicting no change (0.20), and in devices, mostly of thicker flakes that were calculated as one sheet, it was 0.34 eV off against 0.42, a gain that rests on one laboratory's series, with only 5 of 14 large calculated changes measured at half their size or more. One more measured contact gave no result, as its relaxation didn't settle. A later comparison, with one spectrum each of MoSSe, WSSe, PtTe₂, phosphorene, arsenene and PbI₂ (such as that of Sakano et al.), was worse: their hole barriers were 0.38 eV off (0.73 for phosphorene), and a change of channel 0.41 eV, against 0.73 for predicting none. Beyond those, only the dichalcogenides of Mo and W, PtSe₂, InSe and GaSe were compared. The other properties, the metallic compounds and most of the other contacts weren't.", "properties": {"electron barrier": {"bar": "missed, with an error of 0.23 eV in a change of contact in spectra, against 0.20 for predicting no change, though it met the bar in devices and, over all the spectra, for a change of channel", "least_change_taken_as_resolved": "0.45 eV"}, "hole barrier": {"bar": "missed, with an error of 0.23 eV in a change of contact in spectra, against 0.20 for predicting no change, though it met the bar in devices and, over all the spectra, for a change of channel", "least_change_taken_as_resolved": "0.45 eV"}}, "failed": {"a barrier's change between two contacts, against spectra": "an error in a change of 0.23 eV, against a bar of 0.40 and 0.20 for predicting no change, though it beat that against devices"}}, "limits": "This is an ideal, clean and static contact to an undoped sheet, unlike a metal that is evaporated straight onto one. The free sheet's edges are moved rigidly, which leaves out the contact's screening of the gap and the mixing of their states. Barriers read from transistors can be far lower. Only pure Fe, Co and Ni have spin, and no charge density wave is looked for, though a contact's free top layer can relax into one. The sheet can shift one thin slab's work function by up to about 0.3 eV.", "notes": ["its edges are moved with the potential at its middle, so once carriers enter a band that lies on one side, the barriers can be off by about 0.3 eV"], "caution": "Some of these results are doubtful; see the notes after them.", "definitions": "The electron barrier is the sheet's conduction edge less the Fermi level, and the hole barrier the Fermi level less its valence edge. The spacing is between the two facing planes of atoms. The work of separation parts the two without letting either relax.", "free_sheet": {"structure": "α", "lattice_A": [4.028, 4.028], "ionisation_energy_eV": 5.498, "electron_affinity_eV": 3.96}, "values": {"electron_barrier_eV": 0.267, "hole_barrier_eV": 1.27, "work_function_of_slab_underside_eV": 4.702, "vacuum_level_change_on_adding_sheet_eV": 0.395, "rigid_work_of_separation_J_per_m2": 5.122, "spacing_between_outer_planes_A": 1.947}, "cells": [{"contact_thickness": "4 planes", "contact_strains": [0.0318, -0.0324], "area_A2": 84.3, "weight": 0.5, "values": {"electron_barrier_eV": 0.268, "hole_barrier_eV": 1.27, "work_function_of_slab_underside_eV": 4.712, "vacuum_level_change_on_adding_sheet_eV": 0.372, "rigid_work_of_separation_J_per_m2": 5.143, "spacing_between_outer_planes_A": 1.944}, "largest_force_eV_per_A": 0.033, "structure_from_learned_potential": {"cell_A": [[-8.056, 0.0, 0.0], [2.014, -10.465, 0.0], [0.0, 0.0, 31.046]], "symbols": ["Se", "In", "Se", "In", "Se", "Se", "In", "Se", "In", "Se", "Se", "In", "Se", "In", "Se", "Se", "In", "Se", "In", "Se", "Se", "In", "Se", "In", "Se", "Se", "In", "Se", "In", "Se", "Nb", "Nb", "Nb", "Nb", "Nb", "Nb", "Nb", "Nb", "Nb", "Nb", "Nb", "Nb", "Nb", "Nb", "Nb", "Nb", "Nb", "Nb", "Nb", "Nb", "Nb", "Nb", "Nb", "Nb", "Nb", "Nb", "Nb", "Nb", "Nb", "Nb", "Nb", "Nb", "Nb", "Nb", "Nb", "Nb", "Nb", "Nb", "Nb", "Nb", "Nb", "Nb", "Nb", "Nb"], "positions_A": [[-10.21, -13.399, 15.935], [-10.628, -10.569, 16.544], [-9.174, -11.019, 20.03], [-8.141, -11.763, 22.368], [-10.167, -13.097, 23.345], [-12.142, -8.176, 15.945], [-10.861, -6.35, 18.279], [-11.407, -7.775, 20.77], [-10.118, -8.337, 22.972], [-12.198, -9.535, 24.046], [-5.3, -12.07, 15.908], [-3.511, -11.669, 18.973], [-5.498, -10.846, 20.515], [-4.258, -11.779, 22.686], [-6.256, -13.244, 23.44], [-7.583, -9.464, 15.897], [-9.147, -8.657, 18.616], [-7.254, -7.303, 19.988], [-5.706, -8.434, 22.0], [-7.828, -9.439, 23.508], [-9.869, -5.137, 15.913], [-9.316, -2.171, 18.343], [-10.111, -4.36, 20.144], [-8.003, -4.964, 21.769], [-9.775, -5.887, 23.729], [-6.615, -5.901, 15.952], [-5.571, -5.822, 18.464], [-6.249, -3.652, 19.758], [-3.691, -5.084, 22.142], [-5.928, -5.986, 23.148], [-5.517, -1.887, 14.012], [-2.804, -0.907, 14.122], [-0.05, -0.031, 14.024], [-5.51, -4.692, 13.957], [-2.859, -3.8, 13.969], [-0.208, -2.918, 13.895], [-5.866, -7.624, 14.118], [-3.052, -6.662, 14.04], [-0.275, -5.731, 13.985], [-3.307, -9.535, 13.873], [-0.644, -8.502, 13.834], [-6.774, -0.951, 11.622], [-4.028, 0.0, 11.622], [0.732, -9.513, 11.622], [-6.957, -3.805, 11.622], [-4.211, -2.854, 11.622], [-1.465, -1.903, 11.622], [0.915, -6.659, 11.622], [-4.394, -5.708, 11.622], [-1.648, -4.757, 11.622], [-4.577, -8.562, 11.622], [-1.831, -7.611, 11.622], [0.0, 0.0, 9.25], [-3.296, -9.513, 9.25], [-0.549, -8.562, 9.25], [-0.183, -2.854, 9.25], [-5.492, -1.903, 9.25], [-2.746, -0.951, 9.25], [-0.366, -5.708, 9.25], [-5.676, -4.757, 9.25], [-2.929, -3.805, 9.25], [-5.859, -7.611, 9.25], [-3.112, -6.659, 9.25], [0.732, -9.513, 7.0], [-4.577, -8.562, 7.0], [-1.831, -7.611, 7.0], [-1.465, -1.903, 7.0], [-6.774, -0.951, 7.0], [-4.028, 0.0, 7.0], [-1.648, -4.757, 7.0], [-6.957, -3.805, 7.0], [-4.211, -2.854, 7.0], [0.915, -6.659, 7.0], [-4.394, -5.708, 7.0]]}, "structure_after_dft": {"cell_A": [[-8.056, 0.0, 0.0], [2.014, -10.465, 0.0], [0.0, 0.0, 31.046]], "symbols": ["Se", "In", "Se", "In", "Se", "Se", "In", "Se", "In", "Se", "Se", "In", "Se", "In", "Se", "Se", "In", "Se", "In", "Se", "Se", "In", "Se", "In", "Se", "Se", "In", "Se", "In", "Se", "Nb", "Nb", "Nb", "Nb", "Nb", "Nb", "Nb", "Nb", "Nb", "Nb", "Nb", "Nb", "Nb", "Nb", "Nb", "Nb", "Nb", "Nb", "Nb", "Nb", "Nb", "Nb", "Nb", "Nb", "Nb", "Nb", "Nb", "Nb", "Nb", "Nb", "Nb", "Nb", "Nb", "Nb", "Nb", "Nb", "Nb", "Nb", "Nb", "Nb", "Nb", "Nb", "Nb", "Nb"], "positions_A": [[-10.089, -13.24, 15.958], [-10.44, -10.363, 16.508], [-9.218, -11.093, 19.986], [-8.11, -11.758, 22.272], [-10.169, -12.999, 23.381], [-12.214, -8.191, 15.944], [-10.926, -6.265, 18.378], [-11.416, -7.978, 20.605], [-10.143, -8.372, 22.835], [-12.222, -9.544, 23.933], [-5.257, -12.113, 15.899], [-3.589, -11.68, 18.79], [-5.58, -10.87, 20.443], [-4.264, -11.781, 22.559], [-6.245, -13.257, 23.366], [-7.467, -9.495, 15.896], [-9.274, -8.654, 18.661], [-7.346, -7.293, 19.958], [-5.757, -8.451, 21.91], [-7.856, -9.432, 23.434], [-9.946, -5.198, 15.94], [-9.295, -2.191, 18.325], [-10.228, -4.296, 20.182], [-8.024, -4.97, 21.69], [-9.768, -5.936, 23.64], [-6.665, -5.844, 15.962], [-5.634, -5.808, 18.479], [-6.444, -3.634, 19.669], [-3.714, -4.928, 22.245], [-5.918, -5.993, 23.067], [-5.488, -1.857, 13.995], [-2.755, -0.918, 14.117], [-0.006, -0.054, 13.997], [-5.506, -4.685, 13.999], [-2.86, -3.804, 13.962], [-0.228, -2.93, 13.889], [-5.905, -7.607, 14.08], [-3.14, -6.649, 14.044], [-0.324, -5.744, 14.012], [-3.304, -9.535, 13.883], [-0.646, -8.504, 13.906], [-6.774, -0.951, 11.629], [-4.028, 0.0, 11.629], [0.732, -9.513, 11.629], [-6.957, -3.805, 11.629], [-4.211, -2.854, 11.629], [-1.465, -1.903, 11.629], [0.915, -6.659, 11.629], [-4.394, -5.708, 11.629], [-1.648, -4.757, 11.629], [-4.577, -8.562, 11.629], [-1.831, -7.611, 11.629], [0.0, 0.0, 9.304], [-3.296, -9.513, 9.304], [-0.549, -8.562, 9.304], [-0.183, -2.854, 9.304], [-5.492, -1.903, 9.304], [-2.746, -0.951, 9.304], [-0.366, -5.708, 9.304], [-5.676, -4.757, 9.304], [-2.929, -3.805, 9.304], [-5.859, -7.611, 9.304], [-3.112, -6.659, 9.304], [0.732, -9.513, 7.059], [-4.577, -8.562, 7.059], [-1.831, -7.611, 7.059], [-1.465, -1.903, 7.059], [-6.774, -0.951, 7.059], [-4.028, 0.0, 7.059], [-1.648, -4.757, 7.059], [-6.957, -3.805, 7.059], [-4.211, -2.854, 7.059], [0.915, -6.659, 7.059], [-4.394, -5.708, 7.059]]}}, {"contact_thickness": "5 planes", "contact_strains": [0.0318, -0.0324], "area_A2": 84.3, "weight": 0.5, "values": {"electron_barrier_eV": 0.266, "hole_barrier_eV": 1.271, "work_function_of_slab_underside_eV": 4.692, "vacuum_level_change_on_adding_sheet_eV": 0.417, "rigid_work_of_separation_J_per_m2": 5.1, "spacing_between_outer_planes_A": 1.95}, "largest_force_eV_per_A": 0.036, "structure_from_learned_potential": {"cell_A": [[-8.056, 0.0, 0.0], [2.014, -10.465, 0.0], [0.0, 0.0, 33.394]], "symbols": ["Se", "In", "Se", "In", "Se", "Se", "In", "Se", "In", "Se", "Se", "In", "Se", "In", "Se", "Se", "In", "Se", "In", "Se", "Se", "In", "Se", "In", "Se", "Se", "In", "Se", "In", "Se", "Nb", "Nb", "Nb", "Nb", "Nb", "Nb", "Nb", "Nb", "Nb", "Nb", "Nb", "Nb", "Nb", "Nb", "Nb", "Nb", "Nb", "Nb", "Nb", "Nb", "Nb", "Nb", "Nb", "Nb", "Nb", "Nb", "Nb", "Nb", "Nb", "Nb", "Nb", "Nb", "Nb", "Nb", "Nb", "Nb", "Nb", "Nb", "Nb", "Nb", "Nb", "Nb", "Nb", "Nb", "Nb", "Nb", "Nb", "Nb", "Nb", "Nb", "Nb", "Nb", "Nb", "Nb", "Nb"], "positions_A": [[-10.214, -13.412, 18.269], [-10.668, -10.59, 18.86], [-9.112, -11.052, 22.327], [-8.152, -11.766, 24.702], [-10.175, -13.117, 25.646], [-12.14, -8.182, 18.278], [-10.842, -6.415, 20.626], [-11.416, -7.774, 23.133], [-10.114, -8.346, 25.324], [-12.197, -9.54, 26.394], [-5.296, -12.068, 18.229], [-3.472, -11.651, 21.324], [-5.472, -10.851, 22.858], [-4.262, -11.781, 25.034], [-6.263, -13.247, 25.775], [-7.6, -9.493, 18.245], [-9.063, -8.684, 20.931], [-7.222, -7.296, 22.322], [-5.714, -8.451, 24.338], [-7.829, -9.452, 25.855], [-9.881, -5.156, 18.25], [-9.235, -2.296, 20.636], [-10.109, -4.398, 22.493], [-8.0, -4.967, 24.11], [-9.755, -5.901, 26.095], [-6.627, -5.905, 18.291], [-5.539, -5.783, 20.789], [-6.369, -3.616, 21.996], [-3.671, -5.14, 24.505], [-5.939, -5.993, 25.491], [-5.511, -1.887, 16.336], [-2.804, -0.912, 16.45], [-0.049, -0.028, 16.351], [-5.517, -4.698, 16.29], [-2.861, -3.804, 16.3], [-0.208, -2.921, 16.211], [-5.868, -7.628, 16.457], [-3.062, -6.66, 16.364], [-0.281, -5.733, 16.316], [-3.3, -9.528, 16.193], [-0.635, -8.501, 16.174], [-6.774, -0.951, 13.967], [-4.028, 0.0, 13.967], [0.732, -9.513, 13.967], [-6.957, -3.805, 13.967], [-4.211, -2.854, 13.967], [-1.465, -1.903, 13.967], [0.915, -6.659, 13.967], [-4.394, -5.708, 13.967], [-1.648, -4.757, 13.967], [-4.577, -8.562, 13.967], [-1.831, -7.611, 13.967], [0.0, 0.0, 11.604], [-3.296, -9.513, 11.604], [-0.549, -8.562, 11.604], [-0.183, -2.854, 11.604], [-5.492, -1.903, 11.604], [-2.746, -0.951, 11.604], [-0.366, -5.708, 11.604], [-5.676, -4.757, 11.604], [-2.929, -3.805, 11.604], [-5.859, -7.611, 11.604], [-3.112, -6.659, 11.604], [0.732, -9.513, 9.241], [-4.577, -8.562, 9.241], [-1.831, -7.611, 9.241], [-1.465, -1.903, 9.241], [-6.774, -0.951, 9.241], [-4.028, 0.0, 9.241], [-1.648, -4.757, 9.241], [-6.957, -3.805, 9.241], [-4.211, -2.854, 9.241], [0.915, -6.659, 9.241], [-4.394, -5.708, 9.241], [-0.549, -8.562, 7.0], [-5.859, -7.611, 7.0], [-3.112, -6.659, 7.0], [-2.746, -0.951, 7.0], [0.0, 0.0, 7.0], [-3.296, -9.513, 7.0], [-2.929, -3.805, 7.0], [-0.183, -2.854, 7.0], [-5.492, -1.903, 7.0], [-0.366, -5.708, 7.0], [-5.676, -4.757, 7.0]]}, "structure_after_dft": {"cell_A": [[-8.056, 0.0, 0.0], [2.014, -10.465, 0.0], [0.0, 0.0, 33.394]], "symbols": ["Se", "In", "Se", "In", "Se", "Se", "In", "Se", "In", "Se", "Se", "In", "Se", "In", "Se", "Se", "In", "Se", "In", "Se", "Se", "In", "Se", "In", "Se", "Se", "In", "Se", "In", "Se", "Nb", "Nb", "Nb", "Nb", "Nb", "Nb", "Nb", "Nb", "Nb", "Nb", "Nb", "Nb", "Nb", "Nb", "Nb", "Nb", "Nb", "Nb", "Nb", "Nb", "Nb", "Nb", "Nb", "Nb", "Nb", "Nb", "Nb", "Nb", "Nb", "Nb", "Nb", "Nb", "Nb", "Nb", "Nb", "Nb", "Nb", "Nb", "Nb", "Nb", "Nb", "Nb", "Nb", "Nb", "Nb", "Nb", "Nb", "Nb", "Nb", "Nb", "Nb", "Nb", "Nb", "Nb", "Nb"], "positions_A": [[-10.128, -13.307, 18.28], [-10.519, -10.447, 18.81], [-9.186, -11.023, 22.306], [-8.138, -11.811, 24.592], [-10.18, -13.111, 25.604], [-12.219, -8.201, 18.26], [-10.893, -6.311, 20.688], [-11.439, -7.854, 23.005], [-10.112, -8.406, 25.181], [-12.195, -9.59, 26.255], [-5.265, -12.116, 18.224], [-3.515, -11.688, 21.165], [-5.53, -10.859, 22.74], [-4.252, -11.813, 24.863], [-6.242, -13.279, 25.662], [-7.494, -9.508, 18.238], [-9.162, -8.642, 20.84], [-7.3, -7.305, 22.255], [-5.75, -8.466, 24.253], [-7.834, -9.489, 25.758], [-9.949, -5.234, 18.258], [-9.265, -2.178, 20.632], [-10.178, -4.312, 22.465], [-8.017, -5.001, 24.012], [-9.749, -5.961, 25.977], [-6.66, -5.851, 18.285], [-5.59, -5.805, 20.784], [-6.443, -3.63, 21.936], [-3.691, -5.105, 24.473], [-5.939, -6.012, 25.41], [-5.483, -1.852, 16.317], [-2.756, -0.92, 16.415], [-0.005, -0.059, 16.328], [-5.501, -4.687, 16.321], [-2.852, -3.809, 16.293], [-0.218, -2.93, 16.197], [-5.902, -7.606, 16.4], [-3.135, -6.652, 16.355], [-0.313, -5.742, 16.33], [-3.3, -9.529, 16.191], [-0.64, -8.507, 16.233], [-6.774, -0.951, 13.962], [-4.028, 0.0, 13.962], [0.732, -9.513, 13.962], [-6.957, -3.805, 13.962], [-4.211, -2.854, 13.962], [-1.465, -1.903, 13.962], [0.915, -6.659, 13.962], [-4.394, -5.708, 13.962], [-1.648, -4.757, 13.962], [-4.577, -8.562, 13.962], [-1.831, -7.611, 13.962], [0.0, 0.0, 11.662], [-3.296, -9.513, 11.662], [-0.549, -8.562, 11.662], [-0.183, -2.854, 11.662], [-5.492, -1.903, 11.662], [-2.746, -0.951, 11.662], [-0.366, -5.708, 11.662], [-5.676, -4.757, 11.662], [-2.929, -3.805, 11.662], [-5.859, -7.611, 11.662], [-3.112, -6.659, 11.662], [0.732, -9.513, 9.305], [-4.577, -8.562, 9.305], [-1.831, -7.611, 9.305], [-1.465, -1.903, 9.305], [-6.774, -0.951, 9.305], [-4.028, 0.0, 9.305], [-1.648, -4.757, 9.305], [-6.957, -3.805, 9.305], [-4.211, -2.854, 9.305], [0.915, -6.659, 9.305], [-4.394, -5.708, 9.305], [-0.549, -8.562, 7.077], [-5.859, -7.611, 7.077], [-3.112, -6.659, 7.077], [-2.746, -0.951, 7.077], [0.0, 0.0, 7.077], [-3.296, -9.513, 7.077], [-2.929, -3.805, 7.077], [-0.183, -2.854, 7.077], [-5.492, -1.903, 7.077], [-0.366, -5.708, 7.077], [-5.676, -4.757, 7.077]]}}], "notes_on_the_results": {"notes": ["the sheet is polar, so its ionisation energy and affinity are those of the side that faces the contact; on the free sheet's far side the vacuum level differs from that side's by +1.36 eV, in r²SCAN", "in the slab's own method the sheet's conduction edge lies at +0.10 eV from the Fermi level, so with 0.1 eV of smearing electrons enter that band and hold the Fermi level there; the electron barrier uses HSE06's edge with its spin–orbit shift, which lies at +0.17 eV from that one", "a bond in the sheet has changed by over 10%, so the barriers only say where the free sheet's edges would lie"]}, "run_times": ["starting structure from the learned potential PET-MAD, 2 runs (74 to 85 atoms): 100 to 119 s each on 16 vCPUs (AMD EPYC).", "r²SCAN+rVV10 relaxation in our DFT code, 2 runs (74 to 85 atoms): 655 to 738 s each on 16 vCPUs (AMD EPYC).", "r²SCAN+rVV10 single point in our DFT code, 2 runs (74 to 85 atoms): 85 to 154 s each on 60 vCPUs (AMD EPYC, Intel Xeon).", "r²SCAN+rVV10 single points on the whole and its two parts in our DFT code, 2 runs (74 to 85 atoms): 186 to 300 s each on 16 vCPUs (AMD EPYC)."]}